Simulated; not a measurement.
{"formula": "Mn5Al8", "space_group": "I-43m", "property": "altermagnetism and spin splitting", "method": {"name": "r²SCAN", "program": "dft", "known_error": "Its classing of a given order agreed with a second analysis for all 137 antiferromagnets in our tests, so it is as sure as the calculated order and structure."}, "notes": ["These values belong to the calculated collinear order, which may well not be the real one, and another order would have others.", "The remaining notes are on the crystal's structure and ground state.", "r²SCAN can give a metal moments that are too large, or that the real one lacks, and can choose the wrong order.", "r²SCAN's large moments on Mn made several metals' volumes over 5% too large in our tests."], "values": {"is_altermagnet": false, "largest_spin_moment_within_a_sphere_μB": 3.21, "best_other_order_less_best_altermagnet_meV_per_magnetic_atom": -76}, "structure": {"cell": {"a": 9.038}, "sites": [["Mn", "8c", 0.1737, 0.1737, 0.1737], ["Mn", "12e", 0.3536, 0, 0], ["Al", "8c", 0.3926, 0.3926, 0.3926], ["Al", "24g", 0.1869, 0.1869, 0.4678]], "relaxed_in": "r²SCAN", "starting_structure": "a calculated one from the Alexandria database"}, "ground_state": {"method": "r²SCAN", "program": "dft", "energy_above_hull_meV_per_atom": 11, "magnetic_order": "antiferromagnetic"}, "notes_on_the_results": {"notes": ["In the calculated order, spins are parallel out to 2.75 Å, and opposed in all of the Mn1–Mn2 pairs at 4.18 Å and in none of the Mn1–Mn1 pairs at 4.44 Å. An element's sites are numbered as they come in the structure. The real crystal's pattern can be another.", "It isn't an altermagnet, since a translation takes one spin's atoms to the other's, which makes the two spins' bands the same at every k-point. Of the orders that were searched, the best altermagnet lies 76 meV per Mn higher. That compares the best order of each sort on the structure and k-points of the search's rougher runs, and so leaves out what each gains by relaxing."]}}